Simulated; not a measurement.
{"formula": "ScZn2Ge", "space_group": "P4/mmm", "property": "optical response and colour of a metal", "method": {"name": "r²SCAN", "program": "dft", "known_error": "In our tests on 21 metals, its reflectance near 633 nm missed the measured one by 4 percentage points in the median, but by 19 to 28 in copper, TiN and AuAl₂, and in an earlier test by 38 in VN."}, "notes": ["The spectrum is that of independent particles, without local fields or spin–orbit coupling. The free electrons' damping isn't calculated, but taken as 0.1 eV. The transitions between bands are smeared by 0.1 eV, and their lifetimes, which would smooth peaks and dips, are left out.", "A reflectance is a flat surface's at normal incidence, and the colour is that of its mirror reflection in daylight. They and ε are means over polarisations. The film is free-standing and has that mean ε, and the sunlight is AM1.5G. The sphere is far smaller than the wavelength, and a value for a range is a mean over photon energy.", "The lowest plasmon is taken as the first energy at which ε₁ rises through zero with an ε₂ under 2, or under 5 if that zero is sharp. The strongest peak of energy loss can lie far higher. Over 8 eV ε₁ often grazes zero, so the plasmon can be many eV wide, and another zero could have counted. Its energy hasn't been tested against measurement."], "values": {"unscreened_plasma_energy_of_free_electrons_eV": 6.05, "least_unscreened_plasma_energy_over_polarisations_eV": 5.52, "polarisation_of_plasmon_and_onset": "across c", "lowest_plasmon_eV": 14.97, "interband_onset_eV": null, "reflectance_percent": {"450 nm": 65, "550 nm": 66, "633 nm": 65, "650 nm": 65}, "permittivity_at_633_nm": {"ε1": -3.8, "ε2": 37}, "interband_ε2": {"0.5 eV": 20, "0.75 eV": 20, "1 eV": 18, "1.25 eV": 22, "1.5 eV": 31, "2 eV": 36, "3 eV": 13, "5 eV": 9.8}, "plasmonic_quality_−ε1/ε2_at_633_nm": 0.1, "colour_CIELAB": {"L*": 85, "a*": -1, "b*": 1, "C*": 1}, "sunlight_absorbed_by_an_opaque_piece_percent": 36, "daylight_through_a_10_nm_film_percent": 13, "width_of_hyperbolic_range_eV": 0.0, "absorption_of_a_small_sphere_in_water_um2_per_um3": {"400 to 700 nm": 12, "700 to 1350 nm": 4.5}, "mean_interband_ε2_from_800_to_2500_nm": 22}, "structure": {"cell": {"a": 3.941, "c": 4.203}, "sites": [["Sc", "1a", 0, 0, 0], ["Zn", "2e", 0, 0.5, 0.5], ["Ge", "1c", 0.5, 0.5, 0]], "relaxed_in": "r²SCAN", "starting_structure": "a calculated one from the Alexandria database"}, "ground_state": {"method": "r²SCAN", "program": "dft", "energy_above_hull_meV_per_atom": 37, "magnetic_order": "none"}, "notes_on_the_results": {"notes": ["The free electrons' plasma energy is 6.05 eV (6.3 across c and 5.5 along c). The plasmon is given for light polarised across c, where the crystal conducts best. That polarisation's ε₁ first rises through zero at 1.22 eV, but with an ε₂ of 24 that is too damped to count as a plasmon. The lowest zero that is sharp, or has little loss, is the plasmon at 14.97 eV.", "Up to 8 eV, the mean ε₂ of the transitions between bands has a local peak of 39 at 1.9 eV. For light polarised across c, the ε₂ of the transitions between bands is already over 1 at 0.3 eV, the lowest energy that is looked at, so no onset is given. A clear window, in which it stays under 1 just above the plasmon, is looked for only where the plasmon lies under 5 eV.", "At 633 nm, by axis, ε is −6.6 + 27i across c and 1.8 + 58i along c. Depending on the polarisation, it reflects 63% across c and 69% along c, a contrast of 6 points.", "The absorption of a small sphere of it in water has no strong, clear peak between 0.5 and 5 eV, but rises to 55 μm² per μm³ by 5 eV. The sphere's plasmon needs ε₁ near −3.5 and a small ε₂.", "From 1.50 eV to 1.97 eV, ε₁ is negative for one polarisation and positive for another, and that is the widest of several such stretches. But to count as hyperbolic it has to be larger in size than ε₂ in both, and no such range is 0.05 eV wide. Within that stretch it comes nearest at 1.88 eV, where ε is −5.6 + 29i across c and 12 + 59i along c."]}, "run_times": {"this_property": ["r²SCAN single point with independent-particle optics (4 atoms, 896 k-points, 448-point k-mesh for the optics, 52 bands, k·p interpolation between the k-points): 24 s on 4 vCPUs (AMD EPYC)."]}}